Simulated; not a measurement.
{"formula": "CdF2·2H2O", "space_group": "C2/m", "property": "orbital make-up of the electronic states", "method": {"name": "r²SCAN+rVV10, with Löwdin's projections of the states", "program": "our DFT code", "known_error": "In our tests on 61 crystals, our DFT code and VASP agreed within 0.05 eV on a centre and 1 point on a share nine times in ten, but another choice of orbitals often changes a share by 10 to 60% of itself, and typically moves a centre by 0.1 eV, or by 0.3 for an early metal's d and 0.7 for a metal's p."}, "notes": ["Our DFT code projects the states on free atoms' orbitals, made orthogonal by Löwdin's method, and our own script averages over energy, so counts and shares are approximate.", "A shell's centre is the mean energy of the middle 80% of its filled states, over all its element's atoms, and its marks are the means around their 10% and 90% points. Its count includes its share of the bonds, so a formally empty shell has one too.", "What a shell has below the lowest energy that is counted, as in the 2s bands of N, O and F, is left out, so its count can be short.", "In our tests against measurement (in arXiv:1505.05245 and arXiv:2007.11150), r²SCAN put the d states of Zn and Cd 1.6 to 3.2 eV too high.", "Energies are from the valence-band top, and states are counted down to −12 eV, or −17 for Cd 4d. A shell may have gaps between its marks, so its centre is a mean and needn't be a level. Weight in a distant band can pull a mark far out, and the centre too.", "The shares of the highest filled and the lowest empty state are means over any states that are degenerate with them. Those within 0.3 eV can differ, since a flatter band nearby can outweigh that state.", "The remaining notes are on the crystal's structure and ground state.", "The gap in r²SCAN+rVV10 is typically 20 to 30% too narrow, by our tests."], "caution": "Some of these results are doubtful; see the notes after them.", "structure": {"cell": {"a": 6.438, "b": 8.009, "c": 3.409, "beta": 102.49}, "sites": [["Cd", "2a", 0, 0, 0], ["O", "4g", 0, 0.2773, 0], ["H", "8j", 0.0995, 0.3495, 0.1828], ["F", "4i", 0.2354, 0, 0.5895]], "relaxed_in": "r²SCAN+rVV10", "starting_structure": "a calculated one, made by putting other elements into a structure from the Materials Project or the Crystallography Open Database and relaxing it with the learned potential PET-OMat"}, "values": {"filled_shells": {"Cd 4d": {"electrons_per_atom": 10.0, "centre_eV": -5.07, "lower_mark_eV": -6.0, "upper_mark_eV": -2.5}, "O 2p": {"electrons_per_atom": 5.1, "centre_eV": -2.97, "lower_mark_eV": -6.6, "upper_mark_eV": -0.4}, "H 1s": {"electrons_per_atom": 0.3, "centre_eV": -6.22, "lower_mark_eV": -6.8, "upper_mark_eV": -3.5}, "F 2p": {"electrons_per_atom": 5.7, "centre_eV": -2.09, "lower_mark_eV": -4.6, "upper_mark_eV": -0.8}}, "shares_within_0.3_eV_of_the_valence_band_top_percent": {"O 2p": 93, "F 2p": 4, "Cd 4d": 2, "the rest": 1}, "shares_within_0.3_eV_of_the_conduction_band_bottom_percent": {"H 1s": 20, "F 2p": 3, "O 2p": 1, "the rest": 76}, "shares_of_the_highest_filled_state_percent": {"O 2p": 98, "Cd 4d": 2}, "shares_of_the_lowest_empty_state_percent": {"H 1s": 21, "F 2p": 2, "the rest": 77}}, "ground_state": {"method": "r²SCAN+rVV10", "program": "our DFT code", "energy_above_hull_meV_per_atom": 19, "magnetic_order": "none"}, "notes_on_the_results": {"notes": ["The rest of the states lies in shells that aren't named, such as most elements' outer s, or in no orbital, as between the atoms. At the conduction-band bottom it is so large that the named shells are a poor description. Most metals' empty p shells aren't projected on, so their neighbours' counts and shares take in part of that weight."]}, "run_times": {"this_property": ["Our DFT code, r²SCAN+rVV10 single point with density of states (9 atoms, 200 k-points, 2,057-point k-mesh for the density of states): 20 s on 16 vCPUs (Intel Xeon)."]}}